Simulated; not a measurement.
{"formula": "InNbF5", "space_group": "Imma", "property": "band gap and magnetic moments under pressure", "method": {"name": "r²SCAN, from cells of slightly less and more volume with the shape and atoms relaxed, at 0 K", "program": "dft", "known_error": "In our tests of r²SCAN on nine mostly stiff crystals without moments, the gap's dE/d ln V was on average 1.0 eV from the measured one and its dE/dP 7 meV per GPa, though a soft crystal's error per GPa can be many times that, and those tests say nothing of a magnet's slopes."}, "notes": ["The remaining notes are on the crystal's structure and ground state.", "r²SCAN can choose the wrong magnetic order, or give one to a crystal that really has none."], "caution": "Some of these results are doubtful; see the notes after them.", "structure": {"cell": {"a": 8.022, "b": 8.438, "c": 7.938}, "sites": [["In", "4e", 0, 0.25, 0.7325], ["Nb", "4c", 0.25, 0.25, 0.25], ["F", "4e", 0, 0.25, 0.1859], ["F", "8g", 0.25, 0.0246, 0.25], ["F", "8i", 0.1829, 0.25, 0.4932]], "relaxed_in": "r²SCAN", "starting_structure": "a calculated one from the Alexandria database"}, "values": {"gap_slope_with_pressure_meV_per_GPa": null, "gap_slope_with_log_volume_eV": 0.94, "least_direct_gap_slope_with_log_volume_eV": 0.86, "log_moment_slope_with_log_volume": 0.0, "hydrostatic_bulk_modulus_GPa": null}, "ground_state": {"method": "r²SCAN", "program": "dft", "energy_above_hull_meV_per_atom": 73, "band_gap_eV": 0.79, "magnetic_order": "antiferromagnetic"}, "notes_on_the_results": {"notes": ["With 2% less and more volume (steps of 0.02 in ln V), and the shape and atoms relaxed, in the same magnetic order, the pressure changes by +0.27 and −0.22 GPa, which is a bulk modulus of 12.1 GPa. Each 1% of volume changes a by 0.04%, b by 0.46% and c by 0.49%. Since layers, chains and molecules are too easily squeezed without dispersion forces, that modulus can't be trusted, and nor can a slope per GPa, so neither counts as a result.", "The r²SCAN gap changes by −19 meV when squeezed and by +19 meV when stretched, so dE/d ln V is 0.94 eV and dE/dP is −77.2 meV per GPa.", "The least direct gap changes by −17 meV when squeezed and by +17 meV when stretched, so its dE/d ln V is 0.86 eV and its dE/dP is −71.2 meV per GPa.", "The integral of the spin density's size, which is 0.15 μB per atom, changes by −0.01% when squeezed and by −0.01% when stretched, so d ln m/d ln V is 0.00.", "Its elastic constants didn't settle whether the structure is mechanically stable, and these results are for it with its symmetry kept.", "A slope of under 1 eV in the volume is within the method's error, so even its sign is unsure.", "The remaining notes are on the crystal's structure and ground state.", "Against the structure on which the magnetic orders were first compared, the lowest one's relaxation strains the crystal by up to 3.4% and shifts atoms by up to 0.10 Å.", "Without a U, the gap in r²SCAN of a compound with moments on an open d shell can be several times too narrow."]}, "run_times": {"this_property": ["r²SCAN relaxation in a fixed cell, 6 runs (14 atoms, 192 k-points, spin-polarised): from 13 s (1 step) to 76 s (6 steps) on 16 vCPUs, summing to 3.8 min.", "r²SCAN single point with band energies, 3 runs (14 atoms, 192 k-points, spin-polarised): from 25 s (bands at 26 k-points) to 29 s (bands at 55 k-points) on 16 vCPUs (Intel Xeon), summing to 79 s.", "Together these used 82 vCPU-minutes."]}}